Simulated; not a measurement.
{"formula": "Cr3Fe", "space_group": "Cmmm", "property": "Bader charges", "method": {"name": "r²SCAN, with Bader's analysis of the density", "program": "our DFT code", "known_error": "In our tests on over 100 crystals, our DFT code's and VASP's mean charges of an element differed by 0.01 e in the median, and by about 0.3 e at most, in perchlorates, where our DFT code's match a calculation with all the electrons."}, "notes": ["Sites are numbered by element in the order of the structure's list, and are given only where an element's atoms differ by 0.05 e or more.", "A Bader charge is not an oxidation state: in a salt it's usually smaller, and in an alloy it also counts how the atoms share the space.", "Our own script averages the atoms' charges, and gives any maximum of the density on a bond between two like atoms of a non-metal or metalloid to those atoms.", "Electrons between the atoms, as in an electride, count as an atom's unless the density has a maximum there.", "The remaining notes are on the crystal's structure and ground state.", "r²SCAN puts the magnetic metals Cr, Fe and Co too low in energy beside many of their compounds, so one that has been made can seem unstable, most of all where that element is among its competing phases.", "r²SCAN can give a metal moments that are too large, or that the real one lacks, and can choose the wrong order.", "r²SCAN's large moments on Cr made several metals' volumes over 5% too large in our tests."], "structure": {"cell": {"a": 2.929, "b": 4.229, "c": 8.348}, "sites": [["Cr", "2a", 0, 0, 0], ["Cr", "4l", 0, 0.5, 0.2523], ["Fe", "2d", 0, 0, 0.5]], "relaxed_in": "r²SCAN", "starting_structure": "a calculated one from the Alexandria database"}, "values": {"mean_charges_e": {"Cr": 0.06, "Fe": -0.18}, "charges_of_unlike_sites_e": {"Cr1": 0.0, "Cr2": 0.09}, "mean_basin_volumes_Å3": {"Cr": 12.9, "Fe": 13.1}}, "ground_state": {"method": "r²SCAN", "program": "our DFT code", "energy_above_hull_meV_per_atom": 175, "magnetic_order": "antiferromagnetic"}, "run_times": {"this_property": ["Our DFT code, r²SCAN single point with Bader charges (8 atoms, 840 k-points, spin-polarised): 24 s on 16 vCPUs (AMD EPYC)."]}}